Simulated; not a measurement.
{"molecule": "RuMeF2", "what": "How difluoro(methyl)ruthenium ionises, takes up an electron and breaks into ions, in the gas", "formula": "CH3F2Ru", "ligands": {"Me": "methyl"}, "about": "Each species is calculated as one molecule in vacuum, in its lowest form found. Molecules are chosen to fill series, and some have never been made.", "series": ["The ions of MMeF2, in the gas", "The ions of RuF2X, in the gas", "The ions of RuMe₃₋ₙFₙ, in the gas", "The ions of RuMeFₙ, in the gas", "Ions by the loss of Me from MMeF2, in the gas", "Ions by the loss of X from RuF2X, in the gas", "Ions by the loss of Me from RuMeFₙ, in the gas", "Ions by the loss of F from MMeF2, in the gas", "Ions by the loss of F from RuF2X, in the gas", "Ions by the loss of F from RuMeFₙ, in the gas"], "method": {"program": "PySCF 2.15.1, with density fitting. Our own code converges most of its orbitals, by direct minimisation, moves the atoms, and does some of its sums in a faster order.", "structures": "Relaxed in ωB97X-D3(BJ) and def2-TZVP (def2-SVP on C and H past 12 atoms), with core potentials beyond Kr, and with diffuse s and p functions for an anion. Differences of its forces gave the harmonic vibrations. Hirshfeld's charges and spins rest on spherical, spin-restricted Hartree–Fock atoms in their ground configurations, with fractional fillings.", "search": "A neutral's shapes, conformers and spins were searched with the learned potential OrbMol-v2, and then with DFT. Each ion was relaxed in its likely spins, first in def2-SVP, from the neutral's structure, from forms that the potential proposed and, with up to 8 atoms, from stretched and bent ones. It's the lowest form that any start reached, even if its bonds changed. Other isomers weren't searched for, and may lie lower.", "energies": "Differences of single points on those structures, with all electrons and scalar relativity (X2C), in x2c-TZVPPall with diffuse s, p and d functions (on H, x2c-TZVPall with a diffuse s). Each electronic state is the lowest found in ωB97X-D3(BJ), and the other methods start from it. Open shells are unrestricted, and so is a singlet where that was found to lower it. The main method is ωB97M-V, whose VV10 term is added after convergence, and B2GP-PLYP is a double hybrid. Each species has the spin that is lowest in ωB97M-V, unless all three other functionals put another lower. PBE0, and r²SCAN more so, tend to spread a hole or an extra electron too widely, which makes such ions too stable. An anion counts only if it holds its electron, in ωB97M-V and at its own structure, since the energy of one that doesn't depends on the basis.", "CCSD(T)": "On BHandHLYP's determinant of the same state, in x2c-QZVPPall with diffuse s to f functions (on H, x2c-TZVPPall with diffuse s and p). The empty orbitals are cut to the natural ones with fillings over about 10⁻⁴, and MP2 adds the rest. The valence is correlated, with the outer core of groups 1 to 12 and the filled d shell of groups 13 and 14. It isn't extrapolated to a complete basis.", "shared_terms": "Every method's value includes the same spin–orbit shift, from two-component X2C with Boettger's screening, in a split-valence basis, with 30% exact and 70% non-collinear Slater exchange, whose spin part is scaled where a transition metal's spin would otherwise change. In tests that scaling itself lowered a state by up to 0.14 eV (2% of an ionisation energy), and which states had it isn't recorded. The shift can also miss much of a degenerate level's lowering, which matters most in small radicals of heavy metals. Adiabatic values and thresholds are for 0 K, with the same unscaled zero-point energies. Vertical ones have none. An affinity is positive where the anion lies below the neutral.", "neutrals_whose_search_was_refined_in_PBE0-D3(BJ)_in_dft": ["RuF2", "CH3"]}, "checks_against_measurements": ["On 24 measured vertical ionisation energies of transition metals' compounds (d⁰ and d¹⁰ halides and oxides, metallocenes and two carbonyls), ωB97M-V is off by a mean of 0.22 eV (2.3%), which passes the limit of 5% that was set beforehand, as do its trends. It had no case like this one, so this counts as unchecked.", "On 23 measured adiabatic ionisation energies of transition metals' compounds (small oxides, carbonyls, Cp compounds and three monofluorides), ωB97M-V is off by a mean of 0.22 eV (2.9%), which passes the limit of 5% that was set beforehand, as do its trends. It had no case like this one, so this counts as unchecked.", "On 36 measured adiabatic electron affinities of transition metals' compounds (mostly oxides and carbonyls, with only two halides), ωB97M-V is off by a mean of 0.20 eV (9.8%), which passes the limit of 12% that was set beforehand, as do its trends. It had no case like this one, so this counts as unchecked.", "On 14 measured vertical detachment energies (two thirds of them of metal halides' closed-shell anions), ωB97M-V is off by a mean of 0.13 eV (2.7%), but that is too few to judge. It gave no value for 1 more. Its mean signed error is -2.0%, and its largest is 0.22 eV. Its differences between related molecules are 17% off, and 5 of the 5 that are clearly not zero have the right sign. The other methods' mean errors are PBE0-D3(BJ) 11.1% on 14, r²SCAN-D4 15.0% on 14, B2GP-PLYP-D3(BJ) 5.4% on 14, CCSD(T) 1.2% on 14.", "On 16 measured thresholds of dissociative ionisation (of halomethanes, three hydrides and three carbonyls), ωB97M-V is off by a mean of 0.25 eV (2.1%), which passes the limit of 3% that was set beforehand, as do its trends. It had no case like this one, so this counts as unchecked.", "Vertical affinities and the other thresholds have no check of their own."], "check_of_the_search": "120 of these molecules, of up to 25 atoms, were drawn at random and calculated again from other starts, with twice the search. Of 63 main-group ones, 59 kept their ionisation energies and adiabatic affinity within 0.05 eV (about 0.5% of an ionisation energy), and in 1 a value changed by over 0.2 eV or only one search found the ion. Of 57 with a transition metal, 54 kept their ionisation energies and adiabatic affinity within 0.05 eV (about 0.5% of an ionisation energy), and in none a value changed by over 0.2 eV or only one search found the ion.", "check_in_a_second_code": "Psi4 1.11 repeated ωB97M-V's single points for 56 small molecules drawn at random, from its own first guess and with no search for the electronic state. Of 99 adiabatic ionisation energies and affinities, 88 agree within 0.02 eV (about 0.2% of an ionisation energy, or 1% of an affinity), and 9 differ by over 0.1 eV. In 8 of those Psi4's total energies are the higher, as they would be if it stopped in a higher state. The median difference is 0.3 meV. ", "doubts": ["Some of these results are doubtful; see the notes after them."], "ionisation": {"vertical_ionisation_energy": {"eV": {"ωB97M-V": 9.88, "PBE0-D3(BJ)": 9.68, "r²SCAN-D4": 9.39, "B2GP-PLYP-D3(BJ)": 9.77, "CCSD(T)": 9.75}, "agreement": "They agree on its sign, and span 0.49 eV (5% of ωB97M-V's).", "of_which_eV": {"spin–orbit": 0.01}}, "adiabatic_ionisation_energy": {"eV": {"ωB97M-V": 9.76, "PBE0-D3(BJ)": 9.55, "r²SCAN-D4": 9.29, "B2GP-PLYP-D3(BJ)": 9.64, "CCSD(T)": 9.64}, "agreement": "They agree on its sign, and span 0.47 eV (5% of ωB97M-V's).", "of_which_eV": {"zero-point": -0.01, "spin–orbit": 0.01}}, "the_ion's_relaxation_from_the_neutral's_structure_in_ωB97M-V_eV": -0.11, "the_orbital_that_is_emptied_in_ωB97M-V": {"percent_on": {"Ru 4d": 94}, "rms_radius_Å": 1.1, "without_that_electron_it_is_a": "quintet"}}, "attachment": {"vertical_electron_affinity": {"eV": {"ωB97M-V": 1.77, "PBE0-D3(BJ)": 1.64, "r²SCAN-D4": 1.63, "B2GP-PLYP-D3(BJ)": 1.78, "CCSD(T)": 1.8}, "agreement": "They agree on its sign, and span 0.17 eV (10% of ωB97M-V's).", "of_which_eV": {"spin–orbit": -0.01}}, "adiabatic_electron_affinity": {"eV": {"ωB97M-V": 1.94, "PBE0-D3(BJ)": 1.75, "r²SCAN-D4": 1.74, "B2GP-PLYP-D3(BJ)": 1.88, "CCSD(T)": 1.91}, "agreement": "They agree on its sign, and span 0.20 eV (10% of ωB97M-V's).", "of_which_eV": {"zero-point": 0.05, "spin–orbit": 0.0}}, "anion's_vertical_detachment_energy": {"eV": {"ωB97M-V": 2.04, "PBE0-D3(BJ)": 1.88, "r²SCAN-D4": 1.84, "B2GP-PLYP-D3(BJ)": 2.0, "CCSD(T)": 2.01}, "agreement": "They agree on its sign, and span 0.20 eV (10% of ωB97M-V's).", "of_which_eV": {"spin–orbit": 0.0}}, "the_ion's_relaxation_from_the_neutral's_structure_in_ωB97M-V_eV": -0.11, "the_extra_electron's_orbital_in_the_relaxed_anion_in_ωB97M-V": {"percent_on": {"Ru 4d": 73, "Ru 5s": 20}, "rms_radius_Å": 1.4, "without_that_electron_it_is_a": "quartet"}}, "breaking": {"a_threshold_is": "The least energy that an electron has to bring, for two parts at rest in their lowest forms. An ion can appear later than that, since no barrier or rate of breaking is calculated, and attachment happens only at the molecule's resonances, which aren't calculated either. A negative threshold means that the step gives out energy. To break a bond into neutrals or an ion pair, an electron usually has to excite the molecule first, which can take several eV more than the energy given. Only the breaks that are listed were calculated, and another, such as one within a ligand or the loss of H2 or HX, may need less.", "breaks": [{"parts": [{"species": "RuF2", "name": "ruthenium difluoride", "spins": {"RuF2": "quintet", "RuF2⁺": "quartet", "RuF2⁻": "quartet"}, "in_ωB97M-V_eV": {"adiabatic ionisation energy": 10.29, "adiabatic electron affinity": 2.02}}, {"species": "CH3", "name": "methyl radical", "spins": {"CH3": "doublet", "CH3⁺": "singlet", "CH3⁻": "singlet"}, "in_ωB97M-V_eV": {"adiabatic ionisation energy": 9.74, "adiabatic electron affinity": 0.05}}], "thresholds": [{"bond dissociation energy at 0 K": "RuMeF2 → RuF2 + CH3", "eV": {"ωB97M-V": 1.98, "PBE0-D3(BJ)": 2.01, "r²SCAN-D4": 2.06, "B2GP-PLYP-D3(BJ)": 1.96, "CCSD(T)": 1.99}, "agreement": "They agree on its sign, and span 0.10 eV (5% of ωB97M-V's).", "of_which_eV": {"zero-point": -0.18, "spin–orbit": -0.02}}, {"dissociative ionisation": "e⁻ + RuMeF2 → RuF2⁺ + CH3 + 2 e⁻", "eV": {"ωB97M-V": 12.27, "PBE0-D3(BJ)": 12.32, "r²SCAN-D4": 12.27, "B2GP-PLYP-D3(BJ)": 12.36, "CCSD(T)": 12.48}, "agreement": "They agree on its sign, and span 0.21 eV (2% of ωB97M-V's).", "of_which_eV": {"zero-point": -0.16, "spin–orbit": -0.11}, "dissociation_energy_of_RuMeF2⁺_into_these_in_ωB97M-V_eV": 2.51}, {"dissociative ionisation": "e⁻ + RuMeF2 → RuF2 + CH3⁺ + 2 e⁻", "eV": {"ωB97M-V": 11.71, "PBE0-D3(BJ)": 12.0, "r²SCAN-D4": 12.21, "B2GP-PLYP-D3(BJ)": 11.74, "CCSD(T)": 11.8}, "agreement": "They agree on its sign, and span 0.50 eV (4% of ωB97M-V's).", "of_which_eV": {"zero-point": -0.14, "spin–orbit": -0.02}, "dissociation_energy_of_RuMeF2⁺_into_these_in_ωB97M-V_eV": 1.95}, {"dissociative attachment": "e⁻ + RuMeF2 → RuF2⁻ + CH3", "eV": {"ωB97M-V": -0.04, "PBE0-D3(BJ)": 0.19, "r²SCAN-D4": 0.18, "B2GP-PLYP-D3(BJ)": -0.03, "CCSD(T)": -0.02}, "agreement": "They leave its sign open, as one is within 0.05 eV of zero, and span 0.23 eV.", "of_which_eV": {"zero-point": -0.19, "spin–orbit": -0.03}, "dissociation_energy_of_RuMeF2⁻_into_these_in_ωB97M-V_eV": 1.9}, {"dissociative attachment": "e⁻ + RuMeF2 → RuF2 + CH3⁻", "eV": {"ωB97M-V": 1.92, "PBE0-D3(BJ)": 2.08, "r²SCAN-D4": 2.19, "B2GP-PLYP-D3(BJ)": 2.01, "CCSD(T)": 1.94}, "agreement": "They agree on its sign, and span 0.27 eV (14% of ωB97M-V's).", "of_which_eV": {"zero-point": -0.21, "spin–orbit": -0.02}, "dissociation_energy_of_RuMeF2⁻_into_these_in_ωB97M-V_eV": 3.86}, {"ion pair": "e⁻ + RuMeF2 → RuF2⁻ + CH3⁺ + e⁻", "eV": {"ωB97M-V": 9.7, "PBE0-D3(BJ)": 10.18, "r²SCAN-D4": 10.33, "B2GP-PLYP-D3(BJ)": 9.74, "CCSD(T)": 9.79}, "agreement": "They agree on its sign, and span 0.63 eV (6% of ωB97M-V's).", "of_which_eV": {"zero-point": -0.15, "spin–orbit": -0.03}}]}, {"parts": [{"species": "RuMeF", "name": "fluoro(methyl)ruthenium", "spins": {"RuMeF": "quintet", "RuMeF⁺": "quartet", "RuMeF⁻": "quartet"}, "in_ωB97M-V_eV": {"adiabatic ionisation energy": 8.41, "adiabatic electron affinity": 1.86}}, {"species": "F", "name": "fluorine atom", "spins": {"F": "doublet", "F⁺": "triplet", "F⁻": "singlet"}, "in_ωB97M-V_eV": {"adiabatic ionisation energy": 17.43, "adiabatic electron affinity": 3.34}}], "thresholds": [{"bond dissociation energy at 0 K": "RuMeF2 → RuMeF + F", "eV": {"ωB97M-V": 4.68, "PBE0-D3(BJ)": 4.64, "r²SCAN-D4": 4.95, "B2GP-PLYP-D3(BJ)": 4.68, "CCSD(T)": 4.68}, "agreement": "They agree on its sign, and span 0.31 eV (7% of ωB97M-V's).", "of_which_eV": {"zero-point": -0.12, "spin–orbit": -0.02}}, {"dissociative ionisation": "e⁻ + RuMeF2 → RuMeF⁺ + F + 2 e⁻", "eV": {"ωB97M-V": 13.09, "PBE0-D3(BJ)": 13.03, "r²SCAN-D4": 13.2, "B2GP-PLYP-D3(BJ)": 13.17, "CCSD(T)": 13.22}, "agreement": "They agree on its sign, and span 0.19 eV (1% of ωB97M-V's).", "of_which_eV": {"zero-point": -0.09, "spin–orbit": -0.02}, "dissociation_energy_of_RuMeF2⁺_into_these_in_ωB97M-V_eV": 3.33}, {"dissociative ionisation": "e⁻ + RuMeF2 → RuMeF + F⁺ + 2 e⁻", "eV": {"ωB97M-V": 22.11, "PBE0-D3(BJ)": 22.07, "r²SCAN-D4": 22.47, "B2GP-PLYP-D3(BJ)": 22.05, "CCSD(T)": 22.01}, "agreement": "They agree on its sign, and span 0.46 eV (2% of ωB97M-V's).", "of_which_eV": {"zero-point": -0.12, "spin–orbit": -0.02}, "dissociation_energy_of_RuMeF2⁺_into_these_in_ωB97M-V_eV": 12.35}, {"dissociative attachment": "e⁻ + RuMeF2 → RuMeF⁻ + F", "eV": {"ωB97M-V": 2.82, "PBE0-D3(BJ)": 3.0, "r²SCAN-D4": 3.28, "B2GP-PLYP-D3(BJ)": 2.84, "CCSD(T)": 2.84}, "agreement": "They agree on its sign, and span 0.46 eV (16% of ωB97M-V's).", "of_which_eV": {"zero-point": -0.15, "spin–orbit": -0.03}, "dissociation_energy_of_RuMeF2⁻_into_these_in_ωB97M-V_eV": 4.76}, {"dissociative attachment": "e⁻ + RuMeF2 → RuMeF + F⁻", "eV": {"ωB97M-V": 1.34, "PBE0-D3(BJ)": 1.42, "r²SCAN-D4": 1.66, "B2GP-PLYP-D3(BJ)": 1.32, "CCSD(T)": 1.34}, "agreement": "They agree on its sign, and span 0.34 eV (25% of ωB97M-V's).", "of_which_eV": {"zero-point": -0.12, "spin–orbit": -0.02}, "dissociation_energy_of_RuMeF2⁻_into_these_in_ωB97M-V_eV": 3.28}, {"ion pair": "e⁻ + RuMeF2 → RuMeF⁺ + F⁻ + e⁻", "eV": {"ωB97M-V": 9.76, "PBE0-D3(BJ)": 9.81, "r²SCAN-D4": 9.91, "B2GP-PLYP-D3(BJ)": 9.82, "CCSD(T)": 9.88}, "agreement": "They agree on its sign, and span 0.15 eV (2% of ωB97M-V's).", "of_which_eV": {"zero-point": -0.09, "spin–orbit": -0.01}}]}], "notes": ["In ωB97M-V the lowest dissociative ionisation here is e⁻ + RuMeF2 → RuF2 + CH3⁺ + 2 e⁻, at 11.71 eV. It's the lowest in the other methods too.", "In ωB97M-V the lowest dissociative attachment here is e⁻ + RuMeF2 → RuF2⁻ + CH3, at -0.04 eV. It's the lowest in the other methods too."]}, "structures": [{"species": "RuMeF2", "spin": "quartet", "⟨S²⟩_in_ωB97M-V": 3.76, "spins_relaxed": ["doublet", "quartet", "sextet"], "starts_relaxed": {"by the learned potential": 58, "by DFT": 15}, "in_ωB97X-D3(BJ)": {"parts": [{"part": "Ru", "count": 1, "Hirshfeld_charge_e": 0.68, "Hirshfeld_spin": 2.62}, {"part": "Me", "count": 1, "distances_Å": {"Ru–C": 2.022}, "Hirshfeld_charge_e": -0.06, "Hirshfeld_spin": 0.01}, {"part": "F", "count": 2, "distances_Å": {"Ru–F": 1.863}, "Hirshfeld_charge_e": -0.31, "Hirshfeld_spin": 0.18}], "angles_degrees": {"C–Ru–F": [95, 97], "F–Ru–F": [168]}, "zero_point_energy_eV": 1.089, "harmonic_wavenumbers_cm⁻¹": "64 146 177 187 581 628 663 752 792 1263 1452 1459 3062 3160 3176", "atoms_Å": "Ru 0.000 0.000 0.000; C 0.418 -0.139 -1.973; H -0.518 -0.103 -2.532; H 1.054 0.712 -2.222; H 0.940 -1.080 -2.162; F -1.305 -1.328 -0.023; F 1.221 1.350 0.399"}}, {"species": "RuMeF2⁺", "spin": "quintet", "⟨S²⟩_in_ωB97M-V": 6.01, "spins_relaxed": ["singlet", "triplet", "quintet"], "electronic_energies_of_other_low_spins_over_this_one_eV": {"triplet": {"ωB97M-V": 0.08, "PBE0-D3(BJ)": 0.22, "r²SCAN-D4": 0.28, "B2GP-PLYP-D3(BJ)": 0.22}, "singlet": {"ωB97M-V": 0.41, "PBE0-D3(BJ)": 0.53, "r²SCAN-D4": 0.53, "B2GP-PLYP-D3(BJ)": 0.53, "note": "This is a mixture of spins (⟨S²⟩ is 1.00 in ωB97M-V), so the pure singlet's gap may differ much."}}, "starts_relaxed": {"by the learned potential": 66, "by DFT": 19}, "in_ωB97X-D3(BJ)": {"parts": [{"part": "Ru", "count": 1, "Hirshfeld_charge_e": 1.11, "Hirshfeld_spin": 3.25}, {"part": "Me", "count": 1, "distances_Å": {"Ru–C": 2.007}, "Hirshfeld_charge_e": 0.26, "Hirshfeld_spin": 0.18}, {"part": "F", "count": 2, "distances_Å": {"Ru–F": 1.818}, "Hirshfeld_charge_e": -0.18, "Hirshfeld_spin": 0.28}], "angles_degrees": {"C–Ru–F": [97], "F–Ru–F": [166]}, "zero_point_energy_eV": 1.074, "harmonic_wavenumbers_cm⁻¹": "64 105 164 195 528 631 703 748 830 1235 1377 1391 3018 3143 3198", "atoms_Å": "Ru 0.000 0.000 0.000; C -0.328 0.699 -1.853; H -1.378 0.494 -2.068; H -0.043 1.753 -1.824; H 0.364 0.084 -2.446; F -1.293 -1.278 -0.014; F 1.391 1.099 0.407"}}, {"species": "RuMeF2⁻", "spin": "triplet", "⟨S²⟩_in_ωB97M-V": 2.01, "spins_relaxed": ["singlet", "triplet", "quintet"], "electronic_energies_of_other_low_spins_over_this_one_eV": {"singlet": {"ωB97M-V": 0.37, "PBE0-D3(BJ)": 0.4, "r²SCAN-D4": 0.44, "B2GP-PLYP-D3(BJ)": 0.45, "note": "This is a mixture of spins (⟨S²⟩ is 0.95 in ωB97M-V), so the pure singlet's gap may differ much. It's probably about twice as large."}}, "starts_relaxed": {"by the learned potential": 66, "by DFT": 20}, "in_ωB97X-D3(BJ)": {"parts": [{"part": "Ru", "count": 1, "Hirshfeld_charge_e": 0.14, "Hirshfeld_spin": 1.79}, {"part": "Me", "count": 1, "distances_Å": {"Ru–C": 2.022}, "Hirshfeld_charge_e": -0.3, "Hirshfeld_spin": 0.01}, {"part": "F", "count": 2, "distances_Å": {"Ru–F": 1.94}, "Hirshfeld_charge_e": -0.42, "Hirshfeld_spin": 0.1}], "angles_degrees": {"C–Ru–F": [94, 99], "F–Ru–F": [167]}, "zero_point_energy_eV": 1.042, "harmonic_wavenumbers_cm⁻¹": "142 146 166 168 465 534 567 667 705 1196 1445 1454 2995 3063 3099", "atoms_Å": "Ru 0.000 0.000 0.000; C 0.775 1.030 -1.558; H 0.152 0.883 -2.447; H 0.811 2.101 -1.317; H 1.793 0.675 -1.769; F -1.556 -0.768 -0.868; F 1.398 0.541 1.230"}}], "notes_on_the_results": {"doubts": ["The triplet of RuMeF2⁺ lies too close to its quintet to be sure of its spin.", "RuMeF⁻ keeps 1 imaginary mode, of up to 73i cm⁻¹, which pushing the atoms that way didn't remove."]}, "run_times": ["search over shapes, conformers and spins, with the learned potential OrbMol-v2, 2 runs (6 to 7 atoms): 25 to 29 s each on 4 vCPUs (AMD EPYC).", "ωB97X-D3(BJ) relaxations of a neutral species, with its vibrations, and its single points in four functionals and with spin–orbit coupling, and its ions at that structure, its Hartree–Fock orbitals and its dipole in small fields, in PySCF, 5 runs (1 to 7 atoms): 14 to 967 s each on 4 vCPUs (AMD EPYC, Intel Xeon).", "CCSD(T) in a quadruple-zeta basis, in PySCF, 6 runs (7 atoms): 389 to 1,037 s each on 16 vCPUs (AMD EPYC, Intel Xeon).", "search over the ions' shapes, conformers and spins, with the learned potential OrbMol-v2, 4 runs (3 to 7 atoms): 19 to 46 s each on 4 vCPUs (AMD EPYC, Intel Xeon).", "ωB97X-D3(BJ) relaxations of a cation, with its vibrations, and its single points in four functionals and with spin–orbit coupling, in PySCF, 5 runs (1 to 7 atoms): 10 to 930 s each on 4 vCPUs (AMD EPYC, Intel Xeon).", "ωB97X-D3(BJ) relaxations of an anion, with its vibrations, and its single points in four functionals and with spin–orbit coupling, in PySCF, 5 runs (1 to 7 atoms): 13 to 1,125 s each on 4 vCPUs (AMD EPYC, Intel Xeon).", "CCSD(T) in a quadruple-zeta basis, in PySCF, 12 runs (3 to 6 atoms): 112 to 521 s each on 8 vCPUs (AMD EPYC, Intel Xeon).", "CCSD(T) in a quadruple-zeta basis, in PySCF, 6 runs (1 to 4 atoms): 7 to 14 s each on 4 vCPUs (AMD EPYC)."]}